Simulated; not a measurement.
{"title": "On LaF₃(0001), one La atom takes 1 NMe₃", "sort": "ligand addition", "process": "A model of a step in thermal atomic layer etching. Materials and reagents are varied systematically, so this pair needn't be a known or workable etch.", "surface": "LaF₃(0001). The reacting atom is one of the top La atoms, chosen for its low coordination. It starts with 9 F as neighbours, of which no F is terminal.", "notation": "Each energy is that of its equation's right side less the left, so it's negative where energy is released. What isn't in square brackets is a gas. NMe₃ is trimethylamine.", "series": [{"series": "On fluorides and fluorinated surfaces, a metal atom takes 1 NMe₃", "what_changes": "the surface", "here": "LaF₃(0001)"}, {"series": "On LaF₃(0001), one La atom takes 1 of a neutral base", "what_changes": "the ligand", "here": "NMe₃"}, {"series": "On LaF₃(0001), one La atom takes one NMe₃ after another", "what_changes": "their number", "here": 1}], "method": {"slab": "The slab was cut from the crystal, at r²SCAN+rVV10's lattice, as a stoichiometric and nonpolar one whose ending the learned potential PET-MAD chose. Both its sides were relaxed in r²SCAN+rVV10 before its lowest atoms were held. For this record DFT relaxed all but the 24 held atoms of the slab's 108 (La₂₇F₈₁), in a periodic cell of 12.39 by 12.39 Å at 60° (1.33 nm²) that is 30 Å high.", "dft": "Plane-wave PAW DFT in our DFT code, with a cutoff of 570 eV (around which the plane waves fade out), the Γ point alone, Gaussian smearing of 0.02 eV and a dipole correction. Each gas is one molecule in a box, at the same cutoff. Structures were converged on r²SCAN+rVV10's own forces, to 0.03 eV/Å unless a doubt says otherwise, by our optimiser, in which a learned potential only chooses the next point. Each energy is then a single point with a search for lower electronic states, magnetic ones included. The values in HSE06-D3(BJ), rev-vdW-DF2, RPBE and ωB97M-V are such single points on r²SCAN+rVV10's structures, and not those methods' own minima or saddles. RPBE has no dispersion term, so can put a state that dispersion binds, as it does a large adsorbed molecule, far too high.", "search": "Each changed surface was searched with the potential PET-MAD-S 1.6, learned from r²SCAN without spin, with D3(BJ) added, in 144 to 480 relaxations from random starts, short hot dynamics, ligands placed anew and hops of anions. Only forms in which every ligand is whole and bonded to the reacting atom, and no other metal atom has moved by over 1.6 Å, were counted. Those counts include a deeper search, from new starts and with more moves of anions, for the surface without its La atom and 3 F. The vacancy was also searched without the limit on moves, which gained 0.1 eV at most. Molecules' shapes and spins were searched with the learned potential OrbMol-v2. DFT relaxed the lowest one or few of each, and its own lowest is given. A lower form may exist.", "crystal": "The bulk crystal is LaF₃ in the space group P-3c1, relaxed in r²SCAN+rVV10, with a 4×4×3 mesh of k-points."}, "known_errors": ["This sort of step hasn't been checked against measurements on surfaces.", "A search with twice the effort and another seed led DFT to a form of one of the changed surfaces over 0.1 eV lower in 11 of 46 repeated cases (by up to 1.33 eV). Those repeats were made without any deeper search. On halides, slabs with 1.5 to 2.1 times the atoms changed 12 cases' energies by 0.076 eV on average (2.1% of their mean size), and by at most 0.22. VASP, on the same structures and where it found the same total moments, changed 26 cases' energies by 0.035 eV on average (1.3% of their mean size), and by at most 0.18. A finer k-mesh changed 24 cases' energies by 0.007 eV on average (0.2% of their mean size), and by at most 0.08.", "With two or more ligands on the atom, one search alone can miss a far lower form. ", "Molecules and crystals passed our check of the changes between like cases, against measured or tabulated enthalpies, which include the vibrations that these energies lack. r²SCAN+rVV10's mean errors, with their shares of the enthalpies' mean size, were 0.17 eV (5%) for 19 sublimations of halides, 0.10 eV (9%) for 13 gaseous dimers and adducts, 0.31 eV (33%) for 9 gas reactions that each exchange two to four F for Cl (half of it from InF₃ alone) and 0.33 eV (35%) for 4 reactions that form gaseous acetylacetonates. In the first two groups its values mostly lie above the enthalpies. On r²SCAN+rVV10's structures the four shares were 4, 8, 50 and 52% in HSE06-D3(BJ); 11, 10, 39 and 46% in rev-vdW-DF2; 43, 42, 41 and 53% in RPBE; 4, 5, 35 and 24% in ωB97M-V.", "Energies are electronic ones, extrapolated to no smearing, with no zero-point, thermal or entropy terms and no spin–orbit coupling. They hold for this slab and coverage, and the slab's size wasn't varied for this case.", "These are differences between minima. No barrier was calculated, nor any decomposition of the ligands, and each gas is the one written molecule, though some would condense or form larger ones."], "values": [{"quantity": "energy to take up the last ligand", "definition": "[the starting surface] + NMe₃ → [the surface with 1 NMe₃ on its La atom]", "eV": {"r²SCAN+rVV10": -0.99, "HSE06-D3(BJ)": -1.0, "rev-vdW-DF2": -0.85, "RPBE": -0.02, "ωB97M-V": -1.02}, "agreement": "The 4 methods with dispersion agree on the sign, and span 0.17 eV, or 17% of r²SCAN+rVV10's value."}, {"quantity": "energy for the atom to leave with its ligands", "definition": "[the surface with 1 NMe₃ on its La atom] → [the surface without its La atom and 3 F] + LaF₃(NMe₃)", "eV": {"r²SCAN+rVV10": 6.13, "HSE06-D3(BJ)": 5.78, "rev-vdW-DF2": 5.11, "RPBE": 2.41, "ωB97M-V": 6.37}, "agreement": "The 4 methods with dispersion agree on the sign, and span 1.26 eV, or 21% of r²SCAN+rVV10's value. RPBE, without dispersion, has the same sign as r²SCAN+rVV10."}, {"quantity": "energy for the atom to leave as its plain halide", "definition": "[the starting surface] → [the surface without its La atom and 3 F] + LaF₃", "eV": {"r²SCAN+rVV10": 6.3, "HSE06-D3(BJ)": 5.88, "rev-vdW-DF2": 5.32, "RPBE": 3.04, "ωB97M-V": 6.5}, "agreement": "The 4 methods with dispersion agree on the sign, and span 1.18 eV, or 19% of r²SCAN+rVV10's value. RPBE, without dispersion, has the same sign as r²SCAN+rVV10."}, {"quantity": "energy of the whole removal from this site", "definition": "[the starting surface] + NMe₃ → [the surface without its La atom and 3 F] + LaF₃(NMe₃)", "eV": {"r²SCAN+rVV10": 5.15, "HSE06-D3(BJ)": 4.78, "rev-vdW-DF2": 4.25, "RPBE": 2.39, "ωB97M-V": 5.35}, "agreement": "The 4 methods with dispersion agree on the sign, and span 1.10 eV, or 21% of r²SCAN+rVV10's value. RPBE, without dispersion, has the same sign as r²SCAN+rVV10."}, {"quantity": "energy of the whole removal from the bulk crystal", "definition": "[one La atom's share of the bulk crystal] + NMe₃ → LaF₃(NMe₃)", "eV": {"r²SCAN+rVV10": 3.41, "HSE06-D3(BJ)": 3.31, "rev-vdW-DF2": 2.86, "RPBE": 1.73, "ωB97M-V": 3.58}, "agreement": "The 4 methods with dispersion agree on the sign, and span 0.72 eV, or 21% of r²SCAN+rVV10's value. RPBE, without dispersion, has the same sign as r²SCAN+rVV10."}], "states": {"about": "All of these are r²SCAN+rVV10's, unless a key names another method. An atom's number is its place in the cell, and a bonded neighbour is any atom within about 1.3 times the sum of the covalent radii. A slab's gap and edges are those of the whole thin slab at its k-points, surface states and underside included, so they aren't the material's own. Where a molecule has no bound empty level, its LUMO is a state of its box. The dipole is the whole cell's, and is positive where its positive end is on top. Numbers differ from state to state. Positions are those of the reacting atom, its ligands and their bonded neighbours, or of the atoms around a vacancy, with the vacuum along +z.", "each": [{"state": "the starting surface", "formula": "La₂₇F₈₁", "bonded_neighbours_Å": {"La27": "9 F at 2.37 to 2.97"}, "bonds_that_tie_it_to_the_surface_Å": {"La27": [2.37, 2.41, 2.42, 2.43, 2.48, 2.49, 2.51, 2.59, 2.97]}, "bader_charges_e": {"La27": 2.39}, "gap_eV": {"r²SCAN+rVV10": 6.93, "HSE06-D3(BJ)": 9.03}, "band_edges_from_the_vacuum_eV": {"r²SCAN+rVV10": {"highest_filled": -8.97, "lowest_empty": -2.04}, "HSE06-D3(BJ)": {"highest_filled": -10.04, "lowest_empty": -1.01}}, "dipole_e_Å": 0.01, "positions_Å": "La27 4.07 2.27 14.47; F65 6.55 1.16 13.26; F75 4.26 2.13 12.07; F83 3.93 4.47 13.26; F84 1.91 1.52 13.26; F85 4.13 0.00 13.67; F86 2.06 3.58 15.10; F87 6.19 3.58 14.66; F98 5.65 0.96 15.67; F99 2.54 0.83 15.67"}, {"state": "the surface with 1 NMe₃ on its La atom", "formula": "La₂₇C₃H₉NF₈₁", "bonded_neighbours_Å": {"La27": "8 F at 2.42 to 2.67, N109 2.83"}, "bonds_that_tie_it_to_the_surface_Å": {"La27": [2.42, 2.43, 2.46, 2.46, 2.48, 2.53, 2.55, 2.67]}, "ligands'_bonds_to_metal_atoms_Å": ["NMe₃: N109–La27 2.83"], "rise_from_its_starting_place_Å": 0.15, "bader_charges_e": {"La27": 2.38, "N109": -1.06, "sum over the ligands": 0.07}, "gap_eV": {"r²SCAN+rVV10": 4.77, "HSE06-D3(BJ)": 6.31}, "band_edges_from_the_vacuum_eV": {"r²SCAN+rVV10": {"highest_filled": -6.35, "lowest_empty": -1.58}, "HSE06-D3(BJ)": {"highest_filled": -7.05, "lowest_empty": -0.74}}, "dipole_e_Å": 0.36, "positions_Å": "La27 4.04 2.33 14.62; F75 4.27 2.14 12.10; F83 3.90 4.47 13.28; F84 1.89 1.53 13.27; F85 4.12 0.07 13.76; F86 2.00 3.63 15.09; F87 6.19 3.59 14.61; F98 5.81 1.00 15.63; F99 2.38 0.87 15.69; N109 4.16 2.65 17.44; C110 4.12 1.33 18.09; C111 3.04 3.46 17.94; C112 5.42 3.31 17.78; H113 3.18 0.84 17.86; H114 4.21 1.45 19.18; H115 4.94 0.72 17.73; H116 3.09 3.54 19.04; H117 2.10 2.98 17.67; H118 3.08 4.45 17.51; H119 5.53 3.41 18.87; H120 5.45 4.30 17.34; H121 6.26 2.71 17.41"}, {"state": "NMe₃", "formula": "C₃H₉N", "bader_charges_e": {"N1": -1.03}}, {"state": "the surface without its La atom and 3 F", "formula": "La₂₆F₇₈", "other_starts_relaxed_by_dft_lie_higher_by_eV": [0.05, 0.15], "bonded_neighbours_Å": {"F82": "La15 2.37, La26 2.47, La14 2.67", "F73": "La25 2.37, La26 2.58, La24 2.66", "F81": "La5 2.45, La24 2.46, La22 2.61", "F94": "La7 2.43, La19 2.55, La25 2.61", "F84": "La19 2.33, La22 2.37", "F83": "La7 2.31, La14 2.42", "F95": "La14 2.32, La15 2.37", "La15": "8 F at 2.37 to 2.96"}, "gap_eV": {"r²SCAN+rVV10": 6.39, "HSE06-D3(BJ)": 8.53}, "dipole_e_Å": 0.2, "positions_Å": "La15 0.14 2.26 14.46; F73 4.30 2.24 11.92; F81 4.04 4.77 13.41; F82 2.01 1.29 13.35; F83 4.10 -0.75 15.29; F84 -5.83 3.83 15.07; F94 6.53 1.07 13.49; F95 1.17 0.60 15.81"}, {"state": "LaF₃(NMe₃)", "formula": "LaC₃H₉NF₃", "other_starts_relaxed_by_dft_lie_higher_by_eV": [0.11], "bonded_neighbours_Å": {"La1": "F2 2.14, F4 2.14, F3 2.14, N5 2.60"}, "bader_charges_e": {"La1": 2.21, "F2": -0.77, "F3": -0.77, "F4": -0.77, "N5": -1.09}, "homo_lumo_gap_eV": {"r²SCAN+rVV10": 5.74, "HSE06-D3(BJ)": 6.32}, "positions_Å": "La1 7.28 8.60 9.22; F2 6.54 7.35 7.64; F3 7.69 10.66 8.78; F4 8.32 7.68 10.85; N5 9.55 8.24 7.99; C6 9.42 8.75 6.63; C7 10.58 8.97 8.73; C8 9.84 6.80 7.99; H9 9.16 9.81 6.67; H10 8.62 8.21 6.12; H11 10.35 8.63 6.06; H12 10.32 10.03 8.75; H13 11.57 8.86 8.26; H14 10.63 8.59 9.75; H15 9.89 6.44 9.01; H16 10.79 6.59 7.48; H17 9.03 6.28 7.46"}, {"state": "LaF₃", "formula": "LaF₃", "bonded_neighbours_Å": {"La1": "F2 2.10, F3 2.10, F4 2.10"}, "bader_charges_e": {"La1": 2.24, "F4": -0.75}}]}, "run_times": ["r²SCAN+rVV10 relaxation in our DFT code, with the learned potential PET-MAD choosing the steps, 8 runs (104 to 121 atoms): 36 to 142 s each on 16 vCPUs (AMD EPYC).", "r²SCAN+rVV10 single point in our DFT code, with a search for lower electronic states, 8 runs (104 to 121 atoms): 54 to 123 s each on 16 vCPUs (AMD EPYC, Intel Xeon).", "search for low forms with the learned potential PET-MAD and D3(BJ), 5 runs (104 to 121 atoms): 1,288 to 3,701 s each on 16 vCPUs (AMD EPYC, Intel Xeon).", "search for low forms with the learned potential PET-MAD and D3(BJ) (108 atoms): 1,878 s on 32 vCPUs (AMD EPYC).", "rev-vdW-DF2 single point in our DFT code, with a search for lower electronic states, 4 runs (104 to 121 atoms): 42 to 123 s each on 16 vCPUs (AMD EPYC, Intel Xeon 6975P-C).", "RPBE single point in our DFT code, with a search for lower electronic states, 4 runs (104 to 121 atoms): 34 to 115 s each on 16 vCPUs (AMD EPYC, Intel Xeon).", "HSE06-D3(BJ) single point in our DFT code, with a search for lower electronic states, 3 runs (104 to 121 atoms): 15 to 22 s each on one H100.", "ωB97M-V single point in our DFT code, with a search for lower electronic states, 3 runs (104 to 108 atoms): 33 to 36 s each on one H200.", "ωB97M-V single point in our DFT code, with a search for lower electronic states (121 atoms): 41 s on one H100.", "search for a molecule's low forms with the learned potential OrbMol-v2, 3 runs (4 to 17 atoms): 15 to 45 s each on 8 vCPUs (AMD EPYC).", "r²SCAN+rVV10 relaxation of a molecule in our DFT code, with the learned potential OrbMol-v2 choosing the steps, 4 runs (4 to 17 atoms): 27 to 60 s each on 16 vCPUs (AMD EPYC, Intel Xeon).", "r²SCAN+rVV10 single point of a molecule in our DFT code, with a search for lower electronic states, 2 runs (4 to 13 atoms): 30 to 40 s each on 8 vCPUs (AMD EPYC).", "rev-vdW-DF2 single point of a molecule in our DFT code, with a search for lower electronic states, 2 runs (4 to 13 atoms): 22 s each on 8 vCPUs (AMD EPYC).", "RPBE single point of a molecule in our DFT code, with a search for lower electronic states, 2 runs (4 to 13 atoms): 11 to 13 s each on 8 vCPUs (AMD EPYC).", "HSE06-D3(BJ) single point of a molecule in our DFT code, with a search for lower electronic states, 2 runs (4 to 13 atoms): 27 to 30 s each on 8 vCPUs (AMD EPYC).", "ωB97M-V single point of a molecule in our DFT code, with a search for lower electronic states, 2 runs (4 to 13 atoms): 84 to 89 s each on 8 vCPUs (AMD EPYC).", "r²SCAN+rVV10 single point of a molecule in our DFT code, with a search for lower electronic states, 2 runs (17 atoms): 36 to 50 s each on 16 vCPUs (AMD EPYC, Intel Xeon).", "rev-vdW-DF2 single point of a molecule in our DFT code, with a search for lower electronic states (17 atoms): 68 s on 16 vCPUs (Intel Xeon).", "RPBE single point of a molecule in our DFT code, with a search for lower electronic states (17 atoms): 17 s on 16 vCPUs (AMD EPYC).", "HSE06-D3(BJ) single point of a molecule in our DFT code, with a search for lower electronic states (17 atoms): 11 s on one H100.", "ωB97M-V single point of a molecule in our DFT code, with a search for lower electronic states (17 atoms): 23 s on one H100.", "HSE06-D3(BJ) single point in our DFT code, with a search for lower electronic states (104 atoms): 16 s on one H200.", "r²SCAN+rVV10 single point of the bulk crystal in our DFT code, with a search for lower electronic states (24 atoms): 11 s on 16 vCPUs (AMD EPYC).", "rev-vdW-DF2 single point of the bulk crystal in our DFT code, with a search for lower electronic states (24 atoms): 9 s on 16 vCPUs (AMD EPYC).", "RPBE single point of the bulk crystal in our DFT code, with a search for lower electronic states (24 atoms): 9 s on 16 vCPUs (AMD EPYC).", "HSE06-D3(BJ) single point of the bulk crystal in our DFT code, with a search for lower electronic states (24 atoms): 364 s on 16 vCPUs (AMD EPYC).", "ωB97M-V single point of the bulk crystal in our DFT code, with a search for lower electronic states (24 atoms): 36 s on one H200."]}